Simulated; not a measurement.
{"formula": "NpPo", "space_group": "R-3m", "property": "electric field gradients and quadrupole couplings", "method": {"name": "r²SCAN+rVV10", "program": "dft", "known_error": "In our tests on 74 crystals, none a known magnet or with a U, 83 quadrupole couplings lay typically 10% from the measured ones, but small ones can be far off, and in four salts with nearly degenerate d orbitals Fe's Mössbauer splittings were mostly 1.6 to 3 times too large."}, "notes": ["The gradients are for atoms at rest. Vzz is the tensor's principal value of largest size.", "Spin–orbit coupling is left out, which can move the gradients at and beside Np and Po. In our tests it moved some heavy elements' by next to nothing, and Bi's in Bi₂Se₃ by over half.", "We haven't compared a gradient at Po with measurement, so the known error doesn't cover it.", "The gradients are those of the magnetic state, whose order, uneven filling of the orbitals or slight distortion can give a site a gradient or an asymmetry that the structure's symmetry forbids. Where it makes a site's atoms differ, the largest is given.", "The remaining notes are on the crystal's structure and ground state.", "Three compounds that might be among its lowest competing phases, Np₅Po₃ (structure by analogy, space group P6_3/mcm, with 16 atoms in its primitive cell), Np₃Po₄ (structure by analogy, space group I-43d, with 14 atoms in its primitive cell) and Np₂Po₃ (structure by analogy, space group I-42d, with 40 atoms in its primitive cell), went uncalculated, so the energy above the hull may be too low.", "Nearly all the compounds of Po from which the hull is built are copies of like elements' compounds, so a missing competing phase is likelier than usual.", "A partly filled 5f shell has several states in r²SCAN, and a calculation can end in one that is up to 0.1 eV per atom above the lowest, with another gap and another ranking of the magnetic orders. In our tests, r²SCAN's volumes for metals with moments on uranium, plutonium or americium ran from 6% too small to 15% too large. An order of the 5f electrons can distort a crystal far more here than it really does: in our tests it strained a cubic one by 3.5%.", "The ground state's moments on neptunium are the spins alone, without the orbital moments that spin–orbit coupling brings. The real moments on neptunium, and their order, may be quite different, and in many such metals they vanish.", "DFT can miss strong correlation in the 5f bands of neptunium, so the real states at the Fermi level may be quite different.", "r²SCAN+rVV10 can give a metal moments that are too large, or that the real one lacks, and can choose the wrong order."], "values": {"sites": {"Np": {"Vzz_1e21_V_per_m2": null}, "Po": {"Vzz_1e21_V_per_m2": 4.81, "asymmetry": 0.0, "Vzz_axis": "along c"}}}, "structure": {"cell": {"a": 4.46, "c": 11.658}, "sites": [["Np", "3a", 0, 0, 0], ["Po", "3b", 0, 0, 0.5]], "relaxed_in": "r²SCAN+rVV10", "starting_structure": "a guess, made by putting other elements into another crystal's structure, with its cell estimated from like compounds, by learned potentials and a fit to DFT's volumes"}, "ground_state": {"method": "r²SCAN+rVV10", "program": "dft", "energy_above_hull_meV_per_atom": 11, "magnetic_order": "antiferromagnetic"}, "notes_on_the_results": {"notes": ["In 10²¹ V/m², Vzz comes out as −3.35 (asymmetry 0.00) at Np. That isn't given as a value, since the f shell may be partly filled, and this calculation can't be relied on for which of its orbitals are filled.", "By Löwdin's projections, Po's p orbital along the axis of Vzz holds 1.42 electrons, and the two across it 1.43 each on average. These counts move charge from anions to cations, so they compare only between sites with like neighbours, and to about 0.03 electron. In our tests an imbalance of under 0.2 electron followed the gradient poorly.", "The remaining notes are on the crystal's structure and ground state.", "The crystal's relaxation began in space group Fm-3m with 2 atoms in the primitive cell, and didn't keep that symmetry."]}, "run_times": {"this_property": ["r²SCAN+rVV10 single point with electric field gradients, 2 runs (4 atoms, spin-polarised): 60 s (2,916 k-points) and 94 s (8,000 k-points) on 16 vCPUs (Intel Xeon).", "r²SCAN+rVV10 single point (4 atoms, 1,728 k-points, spin-polarised): 48 s on 16 vCPUs (Intel Xeon).", "Together these used 54 vCPU-minutes."]}}